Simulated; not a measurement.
{"material": "amorphous SiO₂/largely crystalline HfO₂ with an oxide layer of 50% Li and 50% Sc", "family": "dipole layers between amorphous silica and largely crystalline hafnia", "design": {"dopant": "Sc", "codopant": "Li", "share": 50}, "added_cations_1e14_per_cm2": {"Li": 3.63, "Sc": 3.63}, "method": "Learned potentials made this structure. NEP89 quenched the two films, and PET-MAD relaxed them, and then, with every mass set to 25 u, melted the middle of the stack at 5000 K, held it at 3200 K for 4.5 ps, cooled it to 1400 K in 9 ps and then to 100 K, and relaxed it. r²SCAN at 500 eV (PAW, Γ point, dipole correction) then relaxed it for up to 12 steps, towards 0.12 eV/Å. Atoms tagged 0 stayed where the potentials put them, and those tagged 2 moved as one body. The undoped stacks' and crystalline oxides' values were calculated beforehand in the DFT code, with the same PAW files. A threshold shift is the vacuum step of a blank, which is the same stack with a layer of HfO₂, less this stack's.", "check_against_measurements": "This method missed its check: for six elements, differences between mean shifts were 0.32 V off, where 0.25 was allowed and predicting no change gives 0.44. That supports a large change's direction, and not its size. The other quantities are unchecked. No measured shift was compared for Li. Measured with Sc alone, in other stacks: −0.05 V for a whole film of its oxide, with fixed charge taken out (Adachi et al., ECS Transactions 11(4), 157, 2007).", "limits": "There is no silicon channel, gate metal or fixed charge, and the layer was put at the interface by hand. The potentials have no explicit long-range electrostatics. PET-MAD's energies favour large dipoles more than r²SCAN's do, so it probably exaggerates differences between layers. The slab's free faces can set its gap. The melt's height is fixed by an assumed volume for each oxide, which the added thickness mostly repeats.", "note": "This is one small glass. Its step scatters from glass to glass by 0.6 to 1.2 V, depending on the layer, so only the mean of many is a prediction. A state's shares are as the DFT code divides it among the atoms, and another division would give other shares.", "zero_of_the_shifts": "The blank only adds HfO₂ to HfO₂, which should shift nothing, yet its vacuum step lies 0.26 ± 0.05 V from that of the stack with no layer, for an unknown cause. So the zero of these shifts is unsure by about that much, and those from the blank were mostly more negative than the measured ones.", "threshold_shift_of_all_cells_V": {"mean": -0.654, "standard_error": 0.082, "cells": 128, "mean_from_the_stack_with_no_layer": -0.389}, "r2SCAN": {"vacuum_step_hafnia_less_silica_eV": -1.218, "slab_gap_eV": 4.271, "highest_filled_state_shares": {"Si": 0.03, "O": 0.95, "Hf": 0.01, "Li": 0.0, "Sc": 0.01}, "lowest_empty_state_shares": {"Si": 0.0, "O": 0.34, "Hf": 0.49, "Li": 0.0, "Sc": 0.17}, "threshold_shift_V": -0.804, "largest_force_left_eV_per_angstrom": 0.645, "dopants": {"Li": {"effective_coordination_number": 3.26, "oxygen_bond_angstrom": 1.962, "share_of_its_oxygens_on_Si": 0.62, "share_of_its_oxygens_on_Hf": 0.46}, "Sc": {"effective_coordination_number": 5.1, "oxygen_bond_angstrom": 2.08, "share_of_its_oxygens_on_Si": 0.39, "share_of_its_oxygens_on_Hf": 0.72}}, "Si_O_Si_bridges": 42, "oxygens_on_one_Si": 12, "O_O_bonds": 0}, "structure_from_the_learned_potentials": {"cell_angstrom": [10.5, 10.5, 28.0], "elements": "Si O Si O Si O Si Si O O O Si O Si O O O Si O O O O Si O Si O O O O Si O O O O O O Si Si Si Si Si O O O O O Si O O O O O O O O O Si O O O Si Si O O O Si O Si O O Si Si O O Hf Hf O O Hf O Hf O O O O Hf Hf O Hf O Hf O O Hf O O O O O Hf O Hf O O O O Hf O O O O Hf O O Hf O O Hf Hf O O Hf O Hf Hf O Hf O O O Hf O O O Hf O O O O O O Hf Hf O O O Li Sc O Sc Sc Li Sc O Li O O O Li O", "tags": "0101000011111101111111011001100100101110100001111000001000010100110100101212211221211221122211122111212111112212111122111222121212212212221212221111111111111111", "positions_angstrom": [[3.743, 9.258, 7.209], [4.946, 3.937, 10.854], [0.996, 9.025, 6.368], [4.295, 1.418, 11.034], [5.669, 6.847, 7.375], [3.729, 0.395, 7.423], [1.188, 6.043, 6.048], [9.689, 3.949, 5.817], [0.853, 7.638, 10.157], [7.08, 8.292, 12.631], [0.503, 3.689, 11.945], [8.751, 1.372, 9.24], [1.844, 9.672, 14.124], [1.586, 4.226, 10.839], [6.398, 7.084, 8.8], [10.246, 9.169, 11.939], [6.568, 1.037, 12.335], [7.757, 6.786, 12.362], [0.451, 4.763, 9.796], [9.105, 0.124, 10.24], [6.386, 3.218, 13.801], [4.868, 9.625, 12.207], [3.985, 4.706, 6.17], [2.542, 5.228, 11.615], [5.389, 8.33, 13.045], [5.349, 4.508, 5.244], [6.988, 3.467, 7.078], [9.102, 2.656, 10.177], [1.732, 7.936, 16.079], [10.188, 5.199, 8.483], [9.614, 4.097, 7.444], [4.276, 1.1, 13.857], [8.946, 6.193, 8.767], [3.477, 3.138, 6.408], [9.412, 6.779, 12.18], [4.702, 2.614, 8.49], [7.395, 1.992, 13.424], [9.997, 7.823, 11.072], [4.151, 2.78, 10.083], [4.295, 1.884, 7.105], [9.824, 2.647, 11.678], [2.595, 9.152, 6.06], [4.532, 5.652, 7.42], [8.241, 4.316, 5.112], [0.747, 9.041, 7.978], [2.522, 3.116, 10.054], [1.243, 8.248, 14.521], [8.586, 8.118, 10.211], [7.451, 6.075, 13.776], [8.18, 1.117, 6.073], [0.695, 7.567, 5.701], [9.844, 1.242, 8.083], [0.072, 10.287, 5.88], [0.232, 5.026, 5.231], [1.421, 10.148, 10.167], [2.716, 5.594, 5.645], [6.854, 4.629, 5.926], [5.634, 1.477, 6.293], [7.288, 1.22, 8.484], [8.616, 2.785, 12.693], [9.772, 1.103, 6.431], [0.08, 10.463, 11.033], [5.046, 8.304, 6.873], [3.22, 8.6, 8.602], [7.257, 6.063, 10.995], [7.746, 6.82, 9.626], [6.85, 6.189, 6.436], [1.675, 8.797, 9.261], [0.929, 5.877, 7.659], [10.278, 2.436, 5.633], [4.918, 0.751, 12.386], [7.044, 1.832, 6.988], [4.611, 9.828, 16.963], [3.107, 3.057, 20.876], [0.435, 8.144, 17.703], [1.858, 6.548, 22.462], [5.962, 4.803, 22.886], [9.562, 8.334, 19.282], [3.282, 10.168, 18.569], [0.712, 4.799, 22.888], [1.859, 3.051, 22.462], [7.22, 1.359, 18.348], [8.356, 3.05, 20.876], [4.486, 1.422, 19.23], [4.086, 6.808, 16.917], [9.77, 8.299, 21.358], [7.108, 3.051, 22.463], [1.446, 4.894, 15.668], [10.493, 4.691, 16.996], [0.714, 8.299, 22.882], [4.521, 8.303, 21.358], [5.636, 10.052, 21.072], [1.198, 3.343, 17.929], [6.661, 4.653, 15.202], [9.547, 2.764, 17.044], [0.714, 1.301, 22.885], [8.356, 6.554, 20.876], [9.642, 1.189, 19.264], [6.806, 6.262, 16.669], [2.934, 6.083, 15.333], [3.155, 4.804, 22.834], [5.754, 8.184, 16.713], [0.384, 6.547, 21.072], [9.423, 6.724, 17.208], [1.325, 6.2, 18.077], [2.055, 7.024, 13.816], [8.352, 10.006, 18.739], [4.384, 8.304, 19.225], [0.386, 3.051, 21.072], [3.105, 10.05, 20.874], [7.106, 8.332, 18.357], [9.771, 4.799, 21.359], [9.472, 4.876, 19.044], [3.988, 4.788, 19.212], [5.767, 2.818, 18.198], [8.758, 4.897, 15.615], [8.406, 1.304, 22.834], [1.857, 10.049, 22.459], [8.586, 6.997, 15.359], [1.921, 1.16, 19.092], [4.948, 8.496, 14.626], [9.771, 1.302, 21.358], [5.963, 1.301, 22.888], [7.107, 6.552, 22.461], [2.864, 2.96, 18.803], [3.156, 8.301, 22.833], [3.161, 6.695, 18.764], [3.155, 1.303, 22.827], [9.792, 9.949, 17.272], [8.402, 4.802, 22.831], [4.521, 4.802, 21.359], [6.496, 3.108, 16.382], [8.406, 8.302, 22.834], [8.355, 10.053, 20.877], [7.918, 6.253, 18.657], [5.635, 3.052, 21.074], [3.106, 6.552, 20.876], [5.964, 8.304, 22.885], [2.205, 0.269, 16.793], [0.382, 10.05, 21.072], [6.953, 4.413, 18.769], [4.523, 1.301, 21.356], [7.109, 10.052, 22.463], [5.635, 6.553, 21.071], [7.96, 1.085, 14.596], [1.96, 8.605, 18.807], [8.063, 2.013, 16.151], [8.637, 2.939, 18.822], [4.545, 5.025, 14.578], [0.532, 1.274, 17.638], [3.393, 10.232, 15.206], [4.684, 2.665, 15.08], [4.347, 5.134, 12.299], [4.042, 2.93, 17.187], [8.672, 9.961, 15.075], [4.913, 6.969, 12.39], [7.465, 8.592, 15.672], [0.171, 1.268, 11.913], [7.593, 9.853, 11.493], [10.103, 8.11, 14.671]]}, "structure_after_r2SCAN": {"cell_angstrom": [10.5, 10.5, 28.0], "elements": "Si O Si O Si O Si Si O O O Si O Si O O O Si O O O O Si O Si O O O O Si O O O O O O Si Si Si Si Si O O O O O Si O O O O O O O O O Si O O O Si Si O O O Si O Si O O Si Si O O Hf Hf O O Hf O Hf O O O O Hf Hf O Hf O Hf O O Hf O O O O O Hf O Hf O O O O Hf O O O O Hf O O Hf O O Hf Hf O O Hf O Hf Hf O Hf O O O Hf O O O Hf O O O O O O Hf Hf O O O Li Sc O Sc Sc Li Sc O Li O O O Li O", "tags": "0101000011111101111111011001100100101110100001111000001000010100110100101212211221211221122211122111212111112212111122111222121212212212221212221111111111111111", "positions_angstrom": [[3.743, 9.258, 7.209], [4.834, 3.853, 11.019], [0.996, 9.025, 6.368], [4.478, 1.278, 10.889], [5.669, 6.847, 7.375], [3.729, 0.395, 7.423], [1.188, 6.043, 6.048], [9.689, 3.949, 5.817], [0.859, 7.606, 10.113], [7.357, 8.026, 12.55], [0.623, 3.645, 11.918], [8.758, 1.345, 9.252], [2.56, 9.173, 13.544], [1.608, 4.166, 10.711], [6.398, 7.084, 8.8], [10.24, 9.115, 11.927], [6.824, 0.966, 12.139], [7.916, 6.501, 12.288], [0.391, 4.581, 9.728], [9.148, 0.066, 10.201], [6.592, 2.778, 14.012], [5.302, 9.484, 11.94], [3.985, 4.706, 6.17], [2.497, 5.374, 11.178], [5.708, 8.17, 12.815], [5.349, 4.508, 5.244], [6.988, 3.467, 7.078], [9.122, 2.591, 10.226], [2.649, 7.756, 15.674], [10.188, 5.199, 8.483], [9.614, 4.097, 7.444], [4.571, 0.85, 13.666], [8.946, 6.193, 8.767], [3.477, 3.138, 6.408], [9.571, 6.622, 12.099], [4.702, 2.614, 8.49], [7.634, 1.739, 13.352], [10.024, 7.777, 11.04], [4.178, 2.711, 10.106], [4.295, 1.884, 7.105], [9.917, 2.62, 11.69], [2.595, 9.152, 6.06], [4.532, 5.652, 7.42], [8.241, 4.316, 5.112], [0.747, 9.041, 7.978], [2.537, 2.966, 10.072], [2.063, 7.789, 14.113], [8.583, 8.07, 10.222], [7.758, 5.711, 13.677], [8.18, 1.117, 6.073], [0.695, 7.567, 5.701], [9.844, 1.242, 8.083], [0.072, 10.287, 5.88], [0.232, 5.026, 5.231], [1.442, 10.111, 10.176], [2.716, 5.594, 5.645], [6.854, 4.629, 5.926], [5.634, 1.477, 6.293], [7.288, 1.22, 8.484], [8.743, 2.788, 12.749], [9.772, 1.103, 6.431], [0.096, 10.42, 11.032], [5.046, 8.304, 6.873], [3.22, 8.6, 8.602], [7.402, 5.848, 10.903], [7.743, 6.778, 9.614], [6.85, 6.189, 6.436], [1.683, 8.78, 9.254], [0.929, 5.877, 7.659], [10.278, 2.436, 5.633], [5.19, 0.604, 12.184], [7.044, 1.832, 6.988], [5.332, 9.562, 16.696], [3.958, 2.767, 20.525], [1.157, 7.979, 17.222], [2.709, 6.259, 22.111], [6.812, 4.514, 22.535], [10.418, 8.082, 18.913], [4.032, 9.848, 18.275], [1.562, 4.51, 22.538], [2.709, 2.762, 22.111], [7.978, 1.082, 18.189], [9.207, 2.761, 20.525], [5.26, 1.139, 18.885], [4.974, 6.496, 16.7], [10.621, 8.009, 21.007], [7.959, 2.762, 22.112], [2.133, 4.366, 15.192], [11.228, 4.323, 16.548], [1.565, 8.01, 22.531], [5.371, 8.014, 21.007], [6.486, 9.763, 20.722], [2.02, 3.024, 17.55], [6.984, 4.411, 15.104], [10.366, 2.419, 16.674], [1.564, 1.012, 22.534], [9.206, 6.265, 20.524], [10.457, 0.924, 18.916], [7.619, 5.962, 16.491], [3.497, 5.722, 15.407], [4.005, 4.515, 22.483], [6.524, 7.943, 16.471], [1.235, 6.258, 20.722], [10.262, 6.464, 16.87], [2.343, 5.808, 17.383], [2.903, 6.459, 13.603], [9.128, 9.766, 18.427], [5.18, 8.042, 18.901], [1.237, 2.762, 20.721], [3.956, 9.761, 20.523], [7.897, 8.132, 18.043], [10.622, 4.51, 21.008], [10.303, 4.571, 18.645], [4.82, 4.478, 18.887], [6.577, 2.615, 18.019], [9.558, 4.606, 15.248], [9.256, 1.015, 22.483], [2.708, 9.76, 22.108], [9.313, 6.571, 15.028], [2.73, 0.885, 18.77], [5.421, 8.312, 14.407], [10.622, 1.012, 21.007], [6.814, 1.012, 22.536], [7.958, 6.263, 22.11], [3.673, 2.672, 18.454], [4.006, 8.012, 22.482], [3.972, 6.435, 18.458], [4.006, 1.014, 22.476], [10.506, 9.674, 16.876], [9.253, 4.513, 22.48], [5.371, 4.513, 21.008], [7.601, 3.048, 16.423], [9.257, 8.012, 22.483], [9.206, 9.764, 20.526], [8.746, 5.974, 18.364], [6.485, 2.762, 20.723], [3.956, 6.262, 20.524], [6.814, 8.015, 22.534], [2.819, -0.17, 16.519], [1.233, 9.761, 20.721], [7.739, 4.243, 18.692], [5.374, 1.012, 21.006], [7.96, 9.762, 22.112], [6.485, 6.264, 20.72], [8.353, 0.742, 14.35], [2.714, 8.214, 18.412], [8.901, 1.921, 15.674], [9.408, 2.664, 18.444], [5.031, 4.771, 14.499], [1.318, 1.009, 17.322], [3.964, 9.81, 14.939], [4.815, 2.522, 14.768], [4.122, 5.271, 12.25], [4.924, 2.729, 16.845], [9.143, 9.676, 14.742], [5.161, 6.87, 12.102], [8.136, 8.201, 15.295], [0.206, 1.209, 11.933], [7.69, 9.632, 11.337], [10.964, 7.571, 14.412]]}, "run_times": ["melt and quench of 2 cells with the learned potential PET-MAD, 64 runs (160 atoms): 2,253 to 5,041 s each on 4 vCPUs (AMD EPYC, Intel Xeon).", "r²SCAN relaxation, 128 runs (160 atoms): 98 to 742 s each on 16 vCPUs (AMD EPYC, Intel Xeon).", "HSE06 single point, 4 runs (160 atoms): 437 to 565 s each on 16 vCPUs (AMD EPYC)."]}